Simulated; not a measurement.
{"formula": "Cu2CdGeTe2S2", "space_group": "C2", "property": "point defect", "of": {"defect": "Te vacancy"}, "method": {"name": "HSE06 supercell at one k-point, with the atoms held where r²SCAN left them after a search in PBEsol, and corrected for its size", "program": "VASP 6.6.1, with our DFT code for the band gap and the permittivities, and pydefect 0.10.1 for the correction", "known_error": "Seven anion vacancies' levels were 0.5 eV from measured ones on average."}, "notes": ["The remaining notes are on the crystal's structure and ground state.", "r²SCAN puts Cu's and Ag's filled d levels too high, so such a compound's gap is typically 0.6 to 1.1 eV too narrow, and can close."], "caution": "Some of these results are doubtful; see the notes after them.", "values": {"host_band_gap_eV": 1.04, "stable_charges": [0], "further_charges_may_be_stable": true, "transition_levels": []}, "structure": {"cell": {"a": 12.505, "b": 5.831, "c": 5.839, "beta": 116.08}, "sites": [["Cu", "4c", 0.2502, 0, 0.3031], ["Cd", "2a", 0, 0.479, 0], ["Ge", "2b", 0, 0.0397, 0.5], ["Te", "4c", 0.142, 0.7794, 0.8721], ["S", "4c", 0.1306, 0.2427, 0.3984]], "relaxed_in": "r²SCAN", "starting_structure": "a calculated one from the Open Quantum Materials Database"}, "ground_state": {"method": "r²SCAN", "program": "our DFT code", "energy_above_hull_meV_per_atom": 41, "magnetic_order": "none"}, "notes_on_the_results": {"notes": ["Charges from +2 to 0 were calculated, in a supercell of 48 atoms whose images lie 10.8 Å apart. There, at one mean-value k-point, away from Γ, VASP relaxed six defect structures with PBEsol, and then, with r²SCAN, the best at each charge that the defect held. A relaxation stops, often at its first step in the second functional, once it is predicted to gain under 4 meV more in the first or 8 meV in the second, and that gain is counted. One that runs out of steps may have up to 50 meV left. The size correction (after Kumagai and Oba) uses a static permittivity of 12.1 to 13.6 by axis, from our DFT code's perturbation theory with r²SCAN. That functional gives this crystal a direct gap of only 0.41 eV, so the permittivity is a rough one, from a coarse k-mesh that avoids the points of high symmetry.", "VASP then ran HSE06 on one of the defect's structures and on the perfect cell, with the atoms held. Those are the states that were stable in r²SCAN or might become so, and the hybrid hasn't tested any other charge. The valence-band top is the perfect cell's highest level, moved by r²SCAN's step from its k-point to the true top, and the gap of 1.0 eV is HSE06's by our DFT code. These values leave out spin–orbit coupling, which narrows the ground state's gap by 0.05 eV.", "The defect is neutral at every Fermi level, with no level found in the gap. No positive state was found to be stable in the gap. No negative state was found to be stable in the gap.", "Counting from the valence-band top, the study from r²SCAN's energies, in the same gap, has no level in the gap.", "At a charge of 0, its 2 nearest Cu (at first 2.60 Å away) move about 0.5 Å outwards, its nearest Ge (at first 2.61 Å away) moves about 0.5 Å inwards, and its nearest Cd (at first 2.82 Å away) moves about 0.4 Å outwards.", "No run was made at a negative charge, since the search stops where PBEsol shows no level of the defect's own for more electrons, so such a state isn't ruled out."]}, "run_times": {"this_property": ["Our DFT code, r²SCAN single point (8 atoms, 48 k-points): 9 s on 4 vCPUs (AMD EPYC).", "Our DFT code, HSE06 single point with band energies (8 atoms, 75 k-points, bands at 1 k-point): 76 s on 16 vCPUs (AMD EPYC).", "Our DFT code, r²SCAN single point with band energies (8 atoms, 5×5×5 k-mesh, bands at 4 k-points): 16 s on 4 vCPUs (AMD EPYC).", "Our DFT code, r²SCAN DFPT permittivity and Born charges with their ground state (8 atoms, 48 k-points): 2.9 min on 16 vCPUs (AMD EPYC).", "Our DFT code, r²SCAN DFPT Γ-point phonons with their ground state (8 atoms, 48 k-points): 14 min on 16 vCPUs (AMD EPYC).", "pydefect, finite-size charge corrections, 3 runs: 3 s each on 4 vCPUs (AMD EPYC), summing to 9 s.", "Its runs, timed or not, include those on the perfect crystal, and the semilocal search for the defect's structures."]}}